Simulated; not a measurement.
{"formula": "Sc4CoNi2Pd", "space_group": "R-3m", "property": "magnetic ordering temperature, exchange couplings and magnons", "method": {"name": "r²SCAN linear response, with a classical Monte Carlo", "program": "The DFT code and UppASD 6.0.2"}, "notes": ["The spins are turned slightly, with all the electrons free to relax, and the energy is mapped on E = −Σ J e·e over pairs of unit vectors, so a positive J favours parallel spins.", "The Curie–Weiss temperature is much rougher than an ordering temperature, and can have the wrong sign where couplings compete.", "A coupling's neighbours are the number of such pairs that an atom of its first site has, on average.", "An element's sites are numbered as they come in the structure.", "The remaining notes are on the crystal's structure and ground state.", "r²SCAN puts the magnetic metals Cr, Fe and Co too low in energy beside many of their compounds, so one that has been made can seem unstable, most of all where that element is among its competing phases.", "r²SCAN can give a metal moments that are too large, or that the real one lacks, and can choose the wrong order."], "caution": "Some of these results are doubtful; see the notes after them.", "structure": {"cell": {"a": 4.513, "c": 22.099}, "sites": [["Sc", "6c", 0, 0, 0.1221], ["Sc", "6c", 0, 0, 0.3722], ["Co", "3a", 0, 0, 0], ["Ni", "6c", 0, 0, 0.2507], ["Pd", "3b", 0, 0, 0.5]], "relaxed_in": "r²SCAN", "starting_structure": "a calculated one from the Alexandria database"}, "values": {"neel_temperature_K": 365, "mean_field_temperature_K": 405, "curie_weiss_temperature_K": -41, "model_keeps_the_order": true, "magnon_bandwidth_meV": 221, "mean_spins_with_what_they_induce_μB": {"Co": 1.14}, "chief_couplings": [{"pair": "Co–Co", "distance_Å": 4.51, "neighbours": 6, "spins": "parallel", "J_meV": 7.31}, {"pair": "Co–Co", "distance_Å": 7.82, "neighbours": 12, "spins": "half opposed", "J_meV": -0.23}, {"pair": "Co–Co", "distance_Å": 9.02, "neighbours": 6, "spins": "parallel", "J_meV": 0.32}, {"pair": "Co–Co", "distance_Å": 9.02, "neighbours": 6, "spins": "opposed", "J_meV": -0.06}, {"pair": "Co–Co", "distance_Å": 10.09, "neighbours": 12, "spins": "opposed", "J_meV": -1.04}, {"pair": "Co–Co", "distance_Å": 12.76, "neighbours": 6, "spins": "opposed", "J_meV": -7.85}, {"pair": "Co–Co", "distance_Å": 13.54, "neighbours": 6, "spins": "parallel", "J_meV": 0.53}, {"pair": "Co–Co", "distance_Å": 13.54, "neighbours": 12, "spins": "opposed", "J_meV": 0.36}]}, "ground_state": {"method": "r²SCAN", "program": "dft", "energy_above_hull_meV_per_atom": 25, "magnetic_order": "antiferromagnetic"}, "notes_on_the_results": {"notes": ["In this calculation it is a metal. The moments on Sc1 (0.12 μB), Sc2 (0.24 μB) and Ni (0.32 μB) count as induced, and not as spins. Induced moments are by Hirshfeld's partitioning.", "All of one atom's couplings add up to: Co +105 meV. In such a sum each counts as positive where it favours this order. The model fades them out between 12 and 24 Å, and each sum is of the faded ones, though the chief couplings are given whole. In the model, parallel spins lie 58 meV per spin above this order, with the structure held.", "In the model this order is stable against every small turn, so no spiral, canting or other order lies lower.", "Moments this small change their size as they turn, which the model leaves out, so the temperatures may be wrong by a factor of two or more.", "The magnons are from linear spin-wave theory without anisotropy, and long waves travel at 120 km/s. But the long waves depend too much on distant couplings for that to be given as a value. The higher magnons would be broadened by the electrons' spin flips. The model holds these small moments at a fixed size, so its magnons may be far off.", "The response is on a k-mesh of 432 points, with a smearing of 0.1 eV.", "A metal's distant couplings converge slowly. In our test on 142 metals of up to 16 atoms, by the force theorem, a k-mesh 1.5 times as fine, with the couplings faded out by 36 Å, changed the mean-field temperature by a median 1%. It changed those stiffnesses and magnon speeds that we would give as values by a median 3%, and one in ten by over 14%, and it reversed the order's stability against small turns in 9 of the metals."]}, "run_times": {"this_property": ["r²SCAN single point (16 atoms, 100 k-points, spin-polarised, light settings): 22 s on 4 vCPUs (AMD EPYC).", "r²SCAN single point with exchange couplings (16 atoms, 432 k-points, spin-polarised): 5.3 min on 16 vCPUs (Intel Xeon).", "UppASD, classical Heisenberg Monte Carlo temperature scan with the model's ground state and spin waves (2 spins and 476 couplings per cell, supercells of some thousands of spins): 3.0 min on 2 vCPUs (AMD EPYC).", "Together these used 92 vCPU-minutes."]}}